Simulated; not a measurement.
{"formula": "Y2Zr2S7", "space_group": "Imm2", "property": "infrared spectrum", "method": {"name": "r²SCAN, from the harmonic vibrations at Γ and the Born charges", "program": "dft", "known_error": "In our tests of r²SCAN on 200 measured infrared and Raman lines of 41 crystals, half of the frequencies were within 1.6% and nine in ten within 7%, soft ones worst, but no intensity was compared with a measurement."}, "notes": ["By symmetry, the optical modes are 4A2, seen in Raman spectra alone; and 10A1 + 6B1 + 10B2, seen in both Raman and infrared spectra.", "Only a few kinds of bond are examined in naming a mode's motion, so it may also stretch others.", "The lines are at their harmonic, transverse frequencies. Stability away from Γ wasn't calculated. Intensities are areas, averaged over directions and for a mole of the formula as it's written. A relative one has the largest as 100, and is null where symmetry forbids the line. Brackets give the direction of the field that is absorbed. Only the main shares of the kinetic energy are given."], "caution": "Some of these results are doubtful; see the notes after them.", "values": {"infrared_active_lines": 26, "strongest_line_cm-1": null}, "structure": {"cell": {"a": 3.802, "b": 13.736, "c": 8.365}, "sites": [["Y", "4d", 0, 0.2325, 0], ["Zr", "2a", 0, 0, 0.2576], ["Zr", "2b", 0, 0.5, 0.204], ["S", "2a", 0, 0, 0.926], ["S", "4d", 0, 0.1035, 0.5236], ["S", "4d", 0, 0.319, 0.2962], ["S", "4d", 0, 0.3725, 0.7082]], "relaxed_in": "r²SCAN", "starting_structure": "a calculated one from the Alexandria database"}, "ground_state": {"method": "r²SCAN", "program": "dft", "energy_above_hull_meV_per_atom": 85, "magnetic_order": "none"}, "notes_on_the_results": {"notes": ["In r²SCAN the least direct gap is only 0.29 eV, under our limit of 0.3 eV, below which the response to a field may not be converged. So the spectrum's numbers are only as calculated, and none but the number of lines counts as a value.", "The Born charges, as means over directions and each element's atoms, are 4.28 for Y, 5.02 for Zr and −2.66 for S. A line's dipole needn't follow from the mean Born charges, since their principal values run from 4.12 to 5.99 for Zr and from −4.25 to −1.67 for S.", "The highest longitudinal wave lies at 384 cm⁻¹.", "In this method a strain lowers the structure's energy, so it is mechanically unstable, and these values are for it undistorted.", "The remaining notes are on the crystal's structure and ground state.", "In r²SCAN, a gap as narrow as this crystal's is often half the real one, or less."]}, "run_times": {"this_property": ["r²SCAN DFPT Γ-point phonons, permittivity and Born charges with their ground state (11 atoms, 216 k-points, further k-points of its own for the field's response): 1.8 min on 16 vCPUs (Intel Xeon).", "r²SCAN DFPT Γ-point phonons with their ground state (11 atoms, 864 k-points): 2.2 min on 16 vCPUs (Intel Xeon).", "Together these used 64 vCPU-minutes."]}}